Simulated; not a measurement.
{"formula": "Ba3Pd", "space_group": "Pnma", "property": "electric field gradients and quadrupole couplings", "method": {"name": "r²SCAN", "program": "our DFT code", "known_error": "In our tests on 74 crystals, 83 quadrupole couplings of various elements lay typically 10% from the measured ones, and within 25% four times in five, though small ones can be far off."}, "notes": ["The gradients are for atoms at rest. Vzz is the tensor's principal value of largest size. A coupling is the size of eQVzz/h, for the isotope's tabulated quadrupole moment Q (Stone, IAEA, INDC(NDS)-0833, 2021). A site's number counts its element's sites in the structure's order.", "The gradient at Pd is what is left of large parts that cancel. In our repeats of gradients over 0.3 × 10²¹ V/m² that passed our other checks, our DFT code's and VASP's sizes differed by over a quarter at 3 of 36 sites of Pd and 12 of 55 of Pt."], "caution": "Some of these results are doubtful; see the notes after them.", "structure": {"cell": {"a": 8.373, "b": 11.735, "c": 7.54}, "sites": [["Ba", "4c", 0.0579, 0.25, 0.1739], ["Ba", "8d", 0.1646, 0.0793, 0.6871], ["Pd", "4c", 0.3827, 0.25, 0.9421]], "relaxed_in": "r²SCAN", "starting_structure": "a guess, made by putting other elements into another crystal's structure, and relaxing or resizing it with learned potentials"}, "values": {"sites": {"Ba1": {"Vzz_1e21_V_per_m2": -7.79, "asymmetry": 0.2, "Vzz_axis": "towards a neighbouring Pd", "isotope": "137Ba", "quadrupole_coupling_size_MHz": 44.5, "highest_NQR_line_MHz": 22.4}, "Ba2": {"Vzz_1e21_V_per_m2": -2.95, "asymmetry": 0.79, "Vzz_axis": "at 43° to its shortest bond (to Pd)", "isotope": "137Ba", "quadrupole_coupling_size_MHz": 16.8, "highest_NQR_line_MHz": 9.25}, "Pd": {"Vzz_1e21_V_per_m2": 6.0, "asymmetry": 0.79, "isotope": "105Pd", "quadrupole_coupling_size_MHz": 95.7, "highest_NQR_line_MHz": 26.2}}}, "ground_state": {"method": "r²SCAN", "program": "our DFT code", "energy_above_hull_meV_per_atom": 42, "magnetic_order": "none"}, "notes_on_the_results": {"notes": ["At Pd, a coarser mesh of k-points may change the gradient by up to a quarter, or by 0.04 × 10²¹ V/m² where it is small."]}, "run_times": {"this_property": ["Our DFT code, r²SCAN single point with electric field gradients, 2 runs (16 atoms): 31 s (120 k-points) and 41 s (280 k-points) on 16 vCPUs (Intel Xeon)."]}}